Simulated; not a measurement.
{"material": "amorphous Ga₀.₆Er₀.₄O₁.₀₉N₀.₂₇ on 4H-SiC", "family": "amorphous insulators on GaN and silicon carbide", "design": {"channel": "4H-SiC", "host": "Ga", "guest": "Er", "share": 0.4, "nitrogen": 0.2}, "what": "band alignment of amorphous Ga₀.₆Er₀.₄O₁.₀₉N₀.₂₇ on 4H-SiC(0001)", "method": "The line-up is the mean of 10 stacks in r²SCAN, and the insulator's edges are the median of 6 vibrating cells in dielectric-dependent PBE0. All were quenched with the learned potential PET-MAD. The channel's edges are HSE06's, with spin–orbit coupling. The code is our DFT code, but for the channel's lattice and spin–orbit shift and the permittivity, which are VASP's. The interfaces are abrupt, with no interlayer. A stack has a gap if r²SCAN gives it over 0.3 eV at its one k-point. The others are averaged in, and the barriers are unsound if they are the majority. The optical permittivity is from r²SCAN in VASP.", "check_against_measurements": {"summary": "Barriers for holes were compared with 18 photoemission values from three groups, mostly of simple oxides on GaN. A change of insulator within one group's values was 0.63 eV off, against 1.03 eV for predicting no change, but among the metal oxides alone it was hardly better than predicting no change. Barriers for electrons failed the same check (1.6 eV off, no better than no change), and oxynitrides, the interface's own dipole and the other properties are unchecked.", "properties": {"barrier for holes": {"bar": "missed, with an error in a change of 0.63 eV, where 0.5 was allowed and predicting no change gives 1.03", "least_change_taken_as_resolved": "0.65 eV"}}, "failed": {"barrier for electrons": "an error in a change of 1.63 eV, against a bar of 0.50 and 1.60 for predicting no change"}}, "known_limit": "Against 12 measured cases on GaN and SiC, ten of this method's conduction edges were within about 0.8 eV, as often high as low. MgO's was about 3 eV too low, and that of an oxide of Al and Ti 1.5 eV too high. So a change in the barrier for electrons between insulators was no better than predicting none. Where our DFT code holds a lanthanide's 4f shell in the core, it uses pslibrary's PAW files with an added f projector. That projector was set by agreement with VASP, so a repeat in VASP isn't wholly independent.", "caveats": ["The learned potential treated Er as Y. DFT has Er with its 4f shell in the core, so the edges leave out any 4f levels.", "By our own rule, a cell is partly crystallised if its cations' strongest Bragg peak is over half a perfect crystal's. Glassy ones have 0.15 to 0.4 of it, and some lie between.", "The hybrid's gaps of these glasses can miss those of real films by about 2 eV either way. Silica's is 9.9 eV against a measured 8.9 (Afanas'ev and Stesmans, 2000), and MgO's barriers on GaN are 2.3 eV for holes and 0.1 for electrons, against a measured 1.2 and 2.8 (Supardan and colleagues, 2019)."], "percent_of_stacks_with_a_gap": 90.0, "channel_gap_ev": 3.137, "values": {"electron_barrier_ev": -0.617, "hole_barrier_ev": 1.75, "insulator_gap_ev": 4.27, "density_g_cm3": 6.842, "optical_permittivity": 3.994}, "standard_errors_of_sampling": {"electron_barrier_ev": 0.131, "hole_barrier_ev": 0.146, "insulator_gap_ev": 0.071, "density_g_cm3": 0.047, "optical_permittivity": 0.033}, "partly_crystallised_but_counted_with_the_rest": {"stacks": "0 of 10", "cells_of_the_glass": "0 of 6"}, "definitions": "The barrier for holes is the channel's valence edge less the insulator's, and that for electrons is the insulator's conduction edge less the channel's. By our own rule, the glass's valence edge passes over one filled level for every 20 anions, which in oxides usually puts it 0.2 to 0.7 eV under the highest, and with nitrogen can put it further. Its conduction edge passes over up to as many empty levels that are spread over fewer than ten atoms.", "run_times": ["r²SCAN and HSE06 on the channel's crystal in our DFT code (8 atoms): 8 s on 16 vCPUs (Intel Xeon).", "melt, quench and vibrations of the glass with PET-MAD, 6 runs (118 atoms): 2,318 to 2,436 s each on 4 vCPUs (AMD EPYC).", "r²SCAN relaxation of the glass in our DFT code, 6 runs (118 atoms): 229 to 570 s each on 16 vCPUs (AMD EPYC, Intel Xeon).", "levels of the glass in our DFT code, once with HSE06 and twice with dielectric-dependent PBE0, 6 runs (118 atoms): 442 to 750 s each on 16 vCPUs (AMD EPYC, Intel Xeon).", "melt and quench of the insulator on the channel with PET-MAD, 10 runs (285 atoms): 1,213 to 3,569 s each on 16 vCPUs (AMD EPYC).", "r²SCAN relaxation of the stack in our DFT code, 10 runs (381 atoms): 244 to 696 s each on 16 vCPUs (AMD EPYC, Intel Xeon)."]}